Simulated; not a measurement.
{"formula": "Zn3BeS4", "space_group": "I-42m", "property": "point defect", "of": {"defect": "Al on Zn's site", "site": ["Zn", "4d", 0, 0.5, 0.25]}, "method": {"name": "DD-RSH-CAM supercell at one k-point, with the atoms held where r²SCAN left them after a search in PBEsol, and corrected for its size", "program": "VASP 6.6.1, with our DFT code for the band gap and the permittivities, and pydefect 0.10.1 for the correction", "known_error": "Seventeen donors' levels were 0.19 eV from measured ones on average, but the six deeper than 0.1 eV were 0.4 off and the worst 1.7."}, "notes": ["VASP then ran DD-RSH-CAM on four of the defect's structures and on the perfect cell, with the atoms held. Those are the states that were stable in r²SCAN or might become so, and the hybrid hasn't tested any other charge. The valence-band top is the perfect cell's highest level, moved by r²SCAN's step from its k-point to the true top, and the gap of 4.7 eV is DD-RSH-CAM's by our DFT code. DD-RSH-CAM's share of exact exchange falls from 100% at short range to 19% at long range, which is the inverse of the crystal's electronic permittivity, and is half way between at 0.4 Å.", "Only the nearest neighbours are listed, so longer bonds may be left out.", "The remaining notes are on the crystal's structure and ground state.", "The gap in r²SCAN is typically 20 to 30% too narrow, by our tests."], "caution": "Some of these results are doubtful; see the notes after them.", "structure": {"cell": {"a": 5.262, "c": 10.485}, "sites": [["Zn", "2a", 0, 0, 0], ["Zn", "4d", 0, 0.5, 0.25], ["Be", "2b", 0, 0, 0.5], ["S", "8i", 0.2329, 0.2329, 0.382]], "relaxed_in": "r²SCAN", "starting_structure": "a calculated one from the Alexandria database"}, "values": {"host_band_gap_eV": 4.68, "stable_charges": null, "transition_levels": [{"charges": "+1/-1", "above_valence_band_eV": null, "below_conduction_band_eV": null}]}, "ground_state": {"method": "r²SCAN", "program": "our DFT code", "energy_above_hull_meV_per_atom": 12, "magnetic_order": "none"}, "notes_on_the_results": {"notes": ["Charges from +1 to −3 were calculated, in a supercell of 48 atoms whose images lie 9.8 Å apart. There, at one mean-value k-point, away from Γ, VASP relaxed 16 defect structures with PBEsol, and then, with r²SCAN, the best at each charge that the defect held. A relaxation stops, often at its first step in the second functional, once it is predicted to gain under 4 meV more in the first or 8 meV in the second, and that gain is counted. One that runs out of steps may have up to 50 meV left. The size correction (after Kumagai and Oba) uses a static permittivity of 8.2 to 8.3 by axis. Of two sites it is on the one that is lowest at a charge of +1, by 0.08 eV in PBEsol. Its other charges were started only there, and on another site its levels may differ.", "As the Fermi level rises through the gap, the defect's charge seems to go from +1 to −1. (+1/−1) isn't settled: at a charge of 0, the search for a trapped electron found only one that has at most a quarter of its orbital on any one atom, and whose depth this method can't give. Whatever that state's energy, the charges +1 and −1 cross 4.14 eV above the valence-band top and 0.54 eV below the conduction-band bottom, so the donor level is at least that deep. The charge of −1 may not be stable at all, since the state at a charge of 0 may lie lower.", "Counting from the valence-band top, the study from r²SCAN's energies, in HSE06's gap of 4.0 eV, has (+1/−1) unsettled at 3.57 eV.", "At a charge of +1, it has 4 S at 2.26 Å, where Zn had 4 S at 2.32 Å. At a charge of −1, it has 4 S at 2.30 to 2.57 Å and 2 Zn at 2.65 Å, where Zn had 4 S at 2.32 Å, and lies 0.6 Å off the site, and 2 Zn atoms have moved 0.7 Å towards the defect's site.", "At a charge of −3 at least one starting structure didn't settle, or rearranged the whole cell, and is left out."]}, "run_times": {"this_property": ["Our DFT code, r²SCAN DFPT permittivity and Born charges with their ground state (8 atoms, 75 k-points, further k-points of its own for the field's response): 20 s on 4 vCPUs (Intel Xeon).", "Our DFT code, RPA@r²SCAN dielectric matrix at one q-point with its ground state (8 atoms, 9 k-points, 1,303 empty bands, 150 eV screening cutoff): 30 s on 16 vCPUs (AMD EPYC).", "Our DFT code, DD-RSH-CAM single point (8 atoms, 32 k-points): 13 s on 16 vCPUs (AMD EPYC).", "Our DFT code, DD-RSH-CAM's screened stand-in single point with band energies (8 atoms, 32 k-points, bands at 1 k-point): 21 s on 16 vCPUs (AMD EPYC).", "Our DFT code, r²SCAN single point (8 atoms, 75 k-points): 5 s on 4 vCPUs (AMD EPYC).", "Our DFT code, HSE06 single point with band energies (8 atoms, 32 k-points, bands at 1 k-point): 16 s on 16 vCPUs (AMD EPYC).", "Our DFT code, r²SCAN single point with band energies (8 atoms, 147 k-points, bands at 4 k-points): 6 s on 4 vCPUs (AMD EPYC).", "Our DFT code, r²SCAN DFPT Γ-point phonons, permittivity and Born charges with their ground state (8 atoms, 75 k-points, further k-points of its own for the field's response): 39 s on 4 vCPUs (AMD EPYC).", "pydefect, finite-size charge corrections, 26 runs: 1 to 4 s each on 4 vCPUs (AMD EPYC), summing to 70 s.", "Its runs, timed or not, include those on the perfect crystal, and the semilocal search for the defect's structures."]}}